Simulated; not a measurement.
{"formula": "LiBr·H2O", "space_group": "Cmcm", "property": "spin–orbit splittings at the band edges", "method": {"name": "r²SCAN with spin–orbit coupling", "program": "dft", "known_error": "In our tests on 11 semiconductors with no atom heavier than tellurium, r²SCAN's split-off energies were typically 5% under the measured ones (in Carrier and Wei, arXiv:cond-mat/0403409), while its gaps are usually too narrow, and its spin splittings have had only one test against measurement (Sakano et al., arXiv:1205.3005)."}, "notes": ["The bands, and so the gap, were made self-consistent with spin–orbit coupling, with no atom moved.", "The crystal has an inversion, which with time reversal keeps every level twofold, so no band's spins are split.", "Coordinates of k are in the reciprocal axes of the conventional cell.", "The remaining notes are on the crystal's structure and ground state.", "The gap in r²SCAN is typically 20 to 30% too narrow, by our tests."], "structure": {"cell": {"a": 8.062, "b": 7.97, "c": 7.898}, "sites": [["Li", "4a", 0, 0, 0], ["Li", "4c", 0, 0.3068, 0.25], ["O", "8f", 0, 0.2573, -0.0013], ["H", "16h", 0.0946, 0.3056, 0.5614], ["Br", "8g", 0.2432, 0.0258, 0.25]], "relaxed_in": "r²SCAN", "starting_structure": "a measured one from the Crystallography Open Database"}, "values": {"r²SCAN_gap_without_the_coupling_eV": 5.13, "r²SCAN_gap_with_the_coupling_eV": 5.1, "valence_top_at": "near k = (0.17, 0, 0)", "conduction_bottom_at": "Γ", "valence_spin_splitting_meV": 0, "valence_spin_splitting_coefficient_α_eV_Å": 0, "conduction_spin_splitting_meV": 0, "conduction_spin_splitting_coefficient_α_eV_Å": 0}, "ground_state": {"method": "r²SCAN", "program": "dft", "energy_above_hull_meV_per_atom": 0, "magnetic_order": "none"}, "notes_on_the_results": {"notes": ["Without the coupling, neither edge is a threefold level that lies clear of the other bands, so no split-off energy is given."]}, "run_times": {"this_property": ["r²SCAN+SOC single point with band energies (20 atoms, 32 k-points, with a search for the band edges over many further k-points): 7 s on 16 vCPUs (AMD EPYC)."]}}